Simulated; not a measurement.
{"formula": "KTlPb2Br6", "space_group": "R3", "property": "refractive index and optical absorption", "method": {"name": "r²SCAN with spin–orbit coupling, by independent particles, with the shift that would give HSE06's gap without the coupling, and without excitons, local fields or phonons", "program": "dft", "known_error": "In our tests it missed 15 measured gaps of compounds of Tl, Pb or Bi by 0.4 eV on average, mostly too low, and eight refractive indices were 4% too high."}, "notes": ["Each transition is smeared by 0.1 eV, which limits how well an onset is placed.", "If this is a halide perovskite, its gap with the coupling is far too narrow: in our tests by 0.5 eV with germanium, and in static cubic cells by 1.1 to 2.1 with tin and 1.5 with lead.", "The remaining notes are on the crystal's structure and ground state.", "Without spin–orbit coupling, the gap in r²SCAN+rVV10 of a halide of Tl or Pb is typically about 10% too narrow.", "With spin–orbit coupling a gap in r²SCAN+rVV10 is usually too narrow, so it needn't be nearer the real one than the gap without."], "values": {"refractive_index_at_long_wavelengths": 2.14, "electronic_permittivity": 4.57, "refractive_index_at_589_nm": 2.37, "refractive_index_at_589_nm_by_polarisation": {"across c": 2.39, "along c": 2.32}, "birefringence_at_long_wavelengths": 0.047, "birefringence_at_589_nm": 0.073, "abbe_number": null, "onset_of_direct_absorption_at_1_per_μm_eV": 2.18, "onset_above_band_gap_eV": 0.05, "onset_of_direct_absorption_at_10_per_μm_eV": 3.04, "direct_absorption_at_589_nm_per_μm": 0, "efficiency_of_an_ideal_solar_cell_0.5_μm_thick_by_direct_absorption_percent": 17.6}, "structure": {"cell": {"a": 8.083, "c": 19.793}, "sites": [["K", "3a", 0, 0, 0], ["Tl", "3a", 0, 0, 0.5022], ["Pb", "3a", 0, 0, 0.285], ["Pb", "3a", 0, 0, 0.7838], ["Br", "9b", 0.0212, 0.6167, 0.5446], ["Br", "9b", 0.0247, 0.397, 0.0462]], "relaxed_in": "r²SCAN+rVV10", "starting_structure": "a calculated one from the Alexandria database"}, "ground_state": {"method": "r²SCAN+rVV10", "program": "dft", "energy_above_hull_meV_per_atom": 52, "magnetic_order": "none"}, "notes_on_the_results": {"notes": ["Every transition is moved up by 0.30 eV, which without the coupling would make the least direct gap 3.28 eV, as in HSE06. The coupling narrows r²SCAN's least direct gap by 1.14 eV, to 1.84 eV, which the shift makes 2.14 eV. It narrows r²SCAN's band gap by 1.13 eV, and the same change turns the 3.26 eV in HSE06 into 2.13 eV.", "The polarisations' onsets lie close together: their spread, from where one reaches 1 per μm to where all do, is 0.05 eV.", "Up to 9 eV, the mean ε₂, smoothed by 0.1 eV, has a peak of 5.4 at 4.5 eV.", "The mean index rises by 0.1466 from 656 to 486 nm, for an Abbe number of 9.4, which doesn't count, since the crystal absorbs at or near those wavelengths.", "Sunlight (AM1.5G) offers 11.9 mA/cm² above the band gap of 2.13 eV, of which a film 500 nm thick on a mirror, with no reflection at its front, absorbs 10.5. With only the radiative loss of a perfect absorber with that gap, a film's efficiency would be 17.6%.", "Without the coupling, by the same functional and shift, absorption would reach 1 per μm at 3.28 eV, which is 0.02 eV above its band gap of 3.26 eV; the index at 589 nm would be 2.18; the Abbe number would be 11.7; a film's efficiency would be 2.3%."]}, "run_times": {"this_property": ["r²SCAN single point, 2 runs (10 atoms): 10 s (3×3×3 k-mesh) and 24 s (5×5×5 k-mesh) on 4 vCPUs (Intel Xeon).", "r²SCAN single point with band energies, 4 runs (10 atoms, 3×3×3 k-mesh): from 12 s (bands at 4 k-points) to 36 s (bands at 43 k-points) on 4 vCPUs (Intel Xeon), summing to 86 s.", "HSE06 single point with band energies (10 atoms, 3×3×3 k-mesh, bands at 3 k-points): 38 s on 16 vCPUs (Intel Xeon).", "r²SCAN+SOC single point with band energies (10 atoms, 3×3×3 k-mesh, with a search for the band edges over many further k-points): 12 s on 16 vCPUs (Intel Xeon).", "r²SCAN+SOC single point with independent-particle optics (10 atoms, 50 k-points, 1,350-point k-mesh for the optics, 220 bands): 6.3 min on 16 vCPUs (Intel Xeon).", "r²SCAN single point with independent-particle optics (10 atoms, 50 k-points, 1,350-point k-mesh for the optics, 110 bands): 1.8 min on 16 vCPUs (Intel Xeon).", "r²SCAN single point with independent-particle optics (10 atoms, 4×4×4 k-mesh, 110 bands, k·p interpolation between the k-points): 91 s on 4 vCPUs (Intel Xeon).", "Together these used 2.6 vCPU-hours."]}}